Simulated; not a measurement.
{"formula": "BiGaO3", "space_group": "R-3", "property": "electric field gradients and quadrupole couplings", "method": {"name": "r²SCAN+rVV10", "program": "dft", "known_error": "In our tests on 74 crystals, 83 quadrupole couplings of various elements lay typically 10% from the measured ones, and within 25% four times in five, though small ones can be far off."}, "notes": ["The gradients are for atoms at rest. Vzz is the tensor's principal value of largest size. A coupling is the size of eQVzz/h, for the isotope's tabulated quadrupole moment Q (Stone, IAEA, INDC(NDS)-0833, 2021, and for Bi arXiv:2503.19488). The gradients are calculated with harder PAW data than usual, which can change the gradients at elements other than Bi by about a tenth.", "Spin–orbit coupling is left out, which can move the gradients at and beside Bi. In our tests it moved some heavy elements' by next to nothing, and Bi's in Bi₂Se₃ by over half.", "The remaining notes are on the crystal's structure and ground state.", "Without spin–orbit coupling, a wide gap in r²SCAN+rVV10 of an oxide of Bi is typically within about 10% of the measured edge of absorption.", "With spin–orbit coupling a gap in r²SCAN+rVV10 is usually too narrow, so it needn't be nearer the real one than the gap without."], "caution": "Some of these results are doubtful; see the notes after them.", "values": {"sites": {"Bi": {"Vzz_1e21_V_per_m2": -47.6, "asymmetry": 0.0, "Vzz_axis": "along c", "isotope": "209Bi", "quadrupole_coupling_size_MHz": 485, "highest_NQR_line_MHz": 80.9}, "Ga": {"Vzz_1e21_V_per_m2": 1.16, "asymmetry": 0.0, "isotope": "69Ga", "quadrupole_coupling_size_MHz": 4.8, "highest_NQR_line_MHz": 2.4}, "O": {"Vzz_1e21_V_per_m2": 7.5, "asymmetry": 0.86, "isotope": "17O", "quadrupole_coupling_size_MHz": 4.64, "highest_NQR_line_MHz": 1.26}}}, "structure": {"cell": {"a": 5.131, "c": 19.093}, "sites": [["Bi", "6c", 0, 0, 0.108], ["Ga", "6c", 0, 0, 0.3339], ["O", "18f", 0.0008, 0.3606, 0.943]], "relaxed_in": "r²SCAN+rVV10", "starting_structure": "a calculated one from the Open Quantum Materials Database"}, "ground_state": {"method": "r²SCAN+rVV10", "program": "dft", "energy_above_hull_meV_per_atom": 75, "magnetic_order": "none"}, "notes_on_the_results": {"notes": ["By Löwdin's projections, Bi's p orbital along the axis of Vzz holds 0.77 electrons, and the two across it 0.52 each on average. These counts move charge from anions to cations, so they compare only between sites with like neighbours, and to about 0.03 electron. In our tests such counts followed large changes of a gradient, but not always those of about 10%.", "Where the asymmetry is near 1, Vzz's sign and axis say little.", "The remaining notes are on the crystal's structure and ground state.", "Another structure of this formula, a measured one (COD 4002370) in space group Pcca, lies 59 meV per atom below the crystal."]}, "run_times": {"this_property": ["r²SCAN+rVV10 single point with electric field gradients (10 atoms, 320 k-points, 800 eV cutoff): 94 s on 4 vCPUs (Intel Xeon).", "r²SCAN+rVV10 single point (10 atoms, 320 k-points): 34 s on 4 vCPUs (Intel Xeon).", "Together these used 8.5 vCPU-minutes."]}}